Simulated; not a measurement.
{"formula": "CsH2PO4", "space_group": "P2_1/m", "property": "sound speeds, the Debye temperature, and rough estimates of the thermal conductivity", "method": {"name": "Christoffel's equation for sound, starting from the crystal as relaxed in SCAN", "program": "VASP 6.6.1", "in_general": "The elastic constants, from strained cells in the ground state's own method, give the speeds and the Debye temperature. Cahill's model gives the conductivity of a glass, and Slack's formula a rough one for the crystal, with no scattering calculated and the anharmonicity guessed from Poisson's ratio. In our test on 51 measured crystals, with r²SCAN's elastic constants, Slack's was typically off by a factor of 2.6, either way. The ground state's own program gives the stresses. Our own scripts fit the elastic constants to them, and apply the published formulas.", "caveats": ["In the real crystal, the H of each of the shortest hydrogen bonds lies in one of two places at random. Here it lies midway between them."]}, "values": {"longitudinal_sound_speed_of_a_polycrystal_in_km/s": null, "shear_sound_speed_of_a_polycrystal_in_km/s": null, "Debye_mean_of_the_sound_speeds_in_km/s": null, "highest_sound_speed_in_any_direction_in_km/s": null, "lowest_sound_speed_in_any_direction_in_km/s": null, "acoustic_impedance_of_a_polycrystal_in_MRayl": null, "Debye_temperature_from_the_elastic_constants_in_K": null, "least_lattice_thermal_conductivity_at_300_K_by_Cahill's_model_in_W/(m_K)": null, "lattice_thermal_conductivity_at_300_K_by_Slack's_formula_in_W/(m_K)": null}, "structure": {"cell": {"a": 4.901, "b": 6.26, "c": 7.904, "beta": 108.82}, "sites": [["Cs", "2e", 0.4713, 0.25, 0.7337], ["H", "2a", 0, 0, 0], ["H", "2e", 0.674, 0.25, 0.3491], ["P", "2e", 0.027, 0.25, 0.2323], ["O", "2e", 0.348, 0.25, 0.3201], ["O", "2e", 0.8904, 0.25, 0.3876], ["O", "4f", 0.0865, 0.5478, 0.8798]], "relaxed_in": "SCAN", "starting_structure": "a calculated one from the Materials Project"}, "notes_on_the_results": {"notes": ["Sound, from the elastic constants by VASP's SCAN: not settled. Two cells with opposite strains lie on average 0.07 meV per atom lower than they would if their stress were linear in the strain, so the stresses give no reliable elastic constants. That happens where the atoms are about to shift off their places, and any strain of that kind tips them."]}, "run_times": {"this_calculation": ["The learned potential PET-OMat, finite-difference Hessian to precondition DFT's relaxation, 9 runs (16 atoms): 9 to 13 s each on 4 vCPUs (AMD EPYC), summing to 97 s.", "VASP, SCAN relaxation in a fixed cell for the elastic constants, 9 runs (16 atoms, 72 k-points): from 5.8 min (8 steps) to 26 min (19 steps) on 16 vCPUs, summing to 1.8 h.", "Together these used 30 vCPU-hours."]}}